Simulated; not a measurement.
{"property": "core-level binding energies and their shifts (XPS)", "surface": "bare Al(111)", "species": "pyridine (pyridine), adsorbed whole. Its N is bonded to 1 Al of the surface.", "structure_from": "r²SCAN+rVV10 in our DFT code relaxed it, after a search with a learned potential. It's the lowest structure found in which the adsorbate stays whole, and its reactions, which may lead lower, weren't searched for. In that functional it lies at -0.91 eV from the clean slab and the free adsorbate.", "series": ["Core levels after adsorption of pyridine on the close-packed faces of bare metals, changing the metal"], "slab": "The slab was cut from the bulk crystal, with 4 atomic layers. The lowest 2 are held at the bulk's places. Here its cell has 64 Al, 5 C, N and 5 H in all, on 1.10 nm², which makes 0.91 of the added species per nm².", "definition": "A binding energy is the energy that takes one electron out of that atom's core shell, with the other electrons relaxed and the nuclei held, as in the main line of an X-ray photoelectron spectrum (XPS). It counts from the Fermi level. For a shift from a gas, the clean face's work function is added. A shift is this line less the other, so that a positive one is a higher binding energy. Its initial-state part is the change in the depth of the shell's Kohn–Sham level without a hole, and its final-state part is the rest, which is negative where the hole is better screened. Satellites, multiplets and vibrations are left out.", "method": "Plane-wave PAW DFT in VASP 6.6.1, in r²SCAN, RPBE and PBEsol, all on that one structure, with a cutoff of 450 eV, real-space projectors, Gaussian smearing of 0.15 eV, a Γ-centred 3×3 mesh, and the Coulomb kernel cut off across the vacuum. The PAW files are Al_GW, C, N_GW and H. Each energy is the difference of two self-consistent total energies, with and without the hole (ΔSCF). The hole is spherical and has no spin, and the rest of the core is frozen. The runs have no spin. The electron goes to the Fermi level. Our own classical correction, for a charge and its mirror image with the calculated dipole, takes out the repulsion of the hole's periodic images. Charges are Bader's, from critic2, and count the hole's own. They're only a rough guide to a shift, since a hole makes its atom's basin swell, and the border between two atoms of one element moves easily. So a species' gain of Bader electrons overstates what the hole draws from the slab, most of all where its atom is bonded to the surface. A bond here is a distance within about 0.4 Å of the sum of two covalent radii.", "scale": "The calculation gives only differences, so each functional is made to match one measured line of each element, which no shift depends on: N 1s at 405.52 eV in NH3 gas (as given by Jana and Herbert, 2023); C 1s at 290.84 eV in CH4 gas (as given by Wang and Chong, 2025); Al 2p3/2 at 72.7 eV from the Fermi level in aluminium (as given by Preobrajenski et al., 2021).", "known_errors": "Our lab check was on faces of metals, clean and with atoms or small molecules. r²SCAN missed 19 measured shifts of the substrate's own top atoms by 0.07 eV on average, or 20% of their mean size (RPBE by 0.06 eV and PBEsol by 0.06 eV), and by 0.1 at most, and had the right sign in 15 of the 15 of 0.2 eV or more. It missed 34 binding energies by 0.20 eV on average, or 0.05% (RPBE by 0.26 eV and PBEsol by 0.27 eV), and by 0.7 at most. In a change of those from one species or surface to another it missed by 0.29 eV, or 23% of the changes' mean size. That met our own marks. It had no case like this one, with such a species on this sort of substrate, so these values' errors may be larger. On the molecules by which we chose the PAW files, r²SCAN's shifts differed on average from those of all-electron PySCF, whose whole core relaxes, by 0.04 eV for N (1%; 8 molecules; 0.02 eV in the final-state part alone), 0.05 eV for C (1%; 10 molecules; 0.03 eV in the final-state part alone) and 0.15 eV for Al (6%; 6 molecules; 0.09 eV in the final-state part alone). In tests on Al, Cu or Ru, a line moved by 0.02 eV on average and 0.07 at most with the holes twice as far apart, at the same coverage (6 holes, in PBEsol); by 0.01 eV on average and 0.02 at most with a finer k-mesh (6 holes, in PBEsol); by 0.04 eV on average and 0.14 at most with a cutoff of 600 eV and exact projectors (6 holes, in r²SCAN). At the top of a tall species the holes' distance moved one by 0.11 eV. No thicker slab of a metal was tested. No shift of a surface species from a free molecule was checked against measurements, and such a one also has the error of the face's vacuum level. The lines are for this coverage, and include the field of the species in the other cells. In three PBEsol tests outside metals, a quarter of the coverage moved a line by 0.14 to 0.37 eV, or 14 to 27% of the species' change to the vacuum level. A line also depends on its structure: bonds 0.02 Å shorter moved one molecule's Hf 4f by 0.22 eV.", "substrate": {"about": "Its own lines are of a hole in a supercell of 64 atoms of the bulk crystal, at the slab's calculated lattice. The scales' crystals have lattices of their own, so even a pure metal's line can differ a little from the one that sets its scale.", "binding_energy_eV": {"Al 2p3/2": {"r²SCAN": 72.65, "RPBE": 72.64, "PBEsol": 72.64}}, "clean_face's_work_function_eV": {"r²SCAN": 4.07, "RPBE": 3.97, "PBEsol": 4.1}, "work_function_with_the_species_in_r²SCAN_eV": 2.78}, "lines": [{"line": "N 1s", "atom": "N1", "which_is": "N in pyridine, bonded to 2 C, and to Al of the surface", "atoms_like_it_with_itself": 1, "bond_lengths_ang": {"C": [1.35, 1.35], "surface Al": [2.08]}, "height_over_the_clean_face's_outermost_heavy_atom_ang": 2.5, "binding_energy_eV": {"r²SCAN": 399.4, "RPBE": 399.28, "PBEsol": 399.45}, "shifts": [{"from": "free pyridine's N bonded to 2 C", "eV": {"r²SCAN": -1.11, "RPBE": -1.24, "PBEsol": -1.13}, "initial-state_part_in_r²SCAN_eV": 2.58, "final-state_part_in_r²SCAN_eV": -3.69}], "in_r²SCAN": {"bader_charge_without_and_with_the_hole_e": [-1.48, -1.36], "species'_gain_of_bader_electrons_with_the_hole": 0.99, "correction_for_the_hole's_images_already_included_eV": -0.01}}, {"line": "C 1s", "atom": "C2", "which_is": "C in pyridine, bonded to H, N and C", "atoms_like_it_with_itself": 2, "bond_lengths_ang": {"H": [1.09], "N": [1.35], "C": [1.38]}, "height_over_the_clean_face's_outermost_heavy_atom_ang": 3.2, "binding_energy_eV": {"r²SCAN": 285.38, "RPBE": 285.24, "PBEsol": 285.36}, "shifts": [{"from": "free pyridine's C bonded to H, N and C", "eV": {"r²SCAN": -1.89, "RPBE": -2.0, "PBEsol": -1.94}, "initial-state_part_in_r²SCAN_eV": 1.66, "final-state_part_in_r²SCAN_eV": -3.55}], "in_r²SCAN": {"bader_charge_without_and_with_the_hole_e": [0.48, -0.78], "species'_gain_of_bader_electrons_with_the_hole": 1.02, "correction_for_the_hole's_images_already_included_eV": 0.0}}, {"line": "C 1s", "atom": "C3", "which_is": "C in pyridine, bonded to H and 2 C", "atoms_like_it_with_itself": 3, "bond_lengths_ang": {"H": [1.08], "C": [1.38, 1.39]}, "height_over_the_clean_face's_outermost_heavy_atom_ang": 4.5, "doubt": "The hole draws much of an electron from the slab, although it lies over 4 Å above the surface. That state may be weak in a spectrum, whose main line would then lie higher.", "binding_energy_eV": {"r²SCAN": 285.11, "RPBE": 284.99, "PBEsol": 285.08}, "shifts": [{"from": "free pyridine's C bonded to H and 2 C (the one at 290.70 eV in r²SCAN, 1.39 and 1.39 Å from its heavy neighbours)", "eV": {"r²SCAN": -1.53, "RPBE": -1.67, "PBEsol": -1.63}, "initial-state_part_in_r²SCAN_eV": 1.47, "final-state_part_in_r²SCAN_eV": -3.0}], "in_r²SCAN": {"bader_charge_without_and_with_the_hole_e": [0.0, -1.26], "species'_gain_of_bader_electrons_with_the_hole": 0.98, "range_of_the_like_atoms'_initial-state_shifts_from_this_one_eV": [0.0, 0.29], "correction_for_the_hole's_images_already_included_eV": 0.0}}, {"line": "Al 2p3/2", "atom": "Al4", "which_is": "surface Al bonded to 6 Al, and to N of the species", "atoms_like_it_with_itself": 1, "bond_lengths_ang": {"Al": [2.85, 2.85, 2.85, 2.85, 2.86, 2.86], "species N": [2.08]}, "height_over_the_clean_face's_outermost_heavy_atom_ang": 0.4, "binding_energy_eV": {"r²SCAN": 73.09, "RPBE": 73.09, "PBEsol": 73.08}, "shifts": [{"from": "the substrate's own line", "eV": {"r²SCAN": 0.44, "RPBE": 0.45, "PBEsol": 0.44}, "initial-state_part_in_r²SCAN_eV": 0.43, "final-state_part_in_r²SCAN_eV": 0.01}], "in_r²SCAN": {"bader_charge_without_and_with_the_hole_e": [0.6, -0.6], "correction_for_the_hole's_images_already_included_eV": 0.0}}], "agreement_of_the_functionals": {"shifts_whose_sign_they_agree_on": 4, "shifts_whose_sign_they_disagree_on": 0, "their_mean_span": "0.10 eV, or 8% of the shifts' mean size"}, "clean_face's_top_atoms'_binding_energies_in_r²SCAN_eV": ["Al bonded to 9 Al, 0.0 Å deep: 72.58", "Al bonded to 12 Al, 2.3 Å deep: 72.63"], "structure": {"about": "In Å, with z along the outward normal. The atoms with lines are numbered, and the rest of the species and the slab's nearest atoms follow.", "cell_ang": [[11.281, 0.0, 0.0], [-5.641, 9.77, 0.0], [0.0, 0.0, 24.0]], "atoms": ["N1 0.00 0.00 0.00", "C2 0.99 -0.58 0.70", "C3 -1.05 0.59 2.07", "Al4 0.00 0.01 -2.08", "C -0.02 -0.02 2.78", "C -1.00 0.58 0.69", "C 1.01 -0.61 2.08", "H -0.03 -0.03 3.87", "H -1.88 1.07 2.57", "H -1.78 1.04 0.09", "H 1.78 -1.04 0.11", "H 1.84 -1.10 2.58", "Al 1.40 -2.44 -2.48", "Al 1.40 2.46 -2.46", "Al 2.82 0.02 -2.47", "Al -1.42 -2.43 -2.46", "Al -1.41 2.46 -2.48", "Al -2.83 0.00 -2.48", "Al 0.00 -1.59 -4.76", "Al 1.39 0.81 -4.75", "Al -1.39 0.81 -4.76"]}, "run_times": ["the ground state of a slab in VASP, in PBEsol and then RPBE and then r²SCAN (75 atoms): 721 s on 16 vCPUs (AMD EPYC).", "a core hole of a slab in VASP, in PBEsol and then RPBE and then r²SCAN, 4 runs (75 atoms): 668 to 1,328 s each on 16 vCPUs (AMD EPYC, Intel Xeon)."]}